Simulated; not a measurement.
{"formula": "CsH", "space_group": "Fm-3m", "property": "relaxed structure and ground state", "method": {"name": "r²SCAN0", "program": "dft", "in_general": "The crystal is relaxed with density functional theory in a plane-wave PAW code, using r²SCAN0, a hybrid of r²SCAN with a quarter of exact exchange, with spin. DFT starts from a learned potential's guess (PET-MAD or PET-OMat) where that lies near the starting structure, and from the starting structure too where the guess goes far. A few collinear magnetic orders are tried wherever a moment survives, and the relaxation keeps the starting symmetry unless such an order lowers it. All this is at 0 K, for perfectly ordered crystals, without zero-point energy, spin–orbit coupling, a Hubbard U or long-range dispersion forces. Here r²SCAN relaxes each crystal first and searches its magnetic orders. r²SCAN0 then relaxes it again on a coarser k-mesh, and its energy is corrected to the usual mesh by the change that r²SCAN shows between the two. In HSE06, where we tested it, that leaves an error of about 2 meV per atom in an insulator, and up to 20 in a metal. Where both functionals give a crystal no moments and a gap of over 0.15 eV, and r²SCAN shows that the coarser mesh displaces its structure, that is corrected in the same way."}, "structure": {"cell": {"a": 6.376}, "sites": [["Cs", "4a", 0, 0, 0], ["H", "4b", 0.5, 0.5, 0.5]], "relaxed_in": "r²SCAN0", "starting_structure": "a measured one from the Crystallography Open Database", "before_relaxation": {"space_group": "Fm-3m", "cell": {"a": 6.376}, "sites": [["Cs", "4a", 0, 0, 0], ["H", "4b", 0.5, 0.5, 0.5]]}}, "values": {"volume_Å3_per_atom": 32.4, "density_g_per_cm3": 3.43, "formation_energy_eV_per_atom": -0.268, "band_gap_eV": 4.13, "least_direct_gap_eV": 4.13, "magnetic_order": "none"}, "measured": ["Measured at an unlisted temperature: a = 6.376 Å (Wyckoff, Crystal Structures, volume 1, 1963; COD 9008622). The relaxed volume is the same."], "notes_on_the_results": {"notes": ["Relaxed CsH: space group Fm-3m, 2 atoms in the primitive cell, 32.40 Å³ per atom, 3.43 g/cm³", "Neighbours: Cs has 6 H at 3.19 Å [CsH₆ octahedron]. H has 6 Cs at 3.19 Å.", "Formation energy: −0.268 eV per atom, from bcc Cs (space group Im-3m) and H₂ molecules.", "Magnetism: no moments.", "r²SCAN had relaxed the crystal to 32.40 Å³ per atom.", "Band gap (r²SCAN0): 4.13 eV, direct, at L. On this structure r²SCAN's gap is 2.68 eV, and direct."]}, "run_times": {"this_calculation": ["r²SCAN single point, 3 runs (2 atoms): from 2 s (4×4×4 k-mesh) to 3 s (8×8×8 k-mesh) on 4 vCPUs (Intel Xeon), summing to 8 s.", "r²SCAN relaxation (2 atoms, 5×5×5 k-mesh, 2 steps): 2 s on 4 vCPUs (Intel Xeon).", "r²SCAN0 relaxation (2 atoms, 4×4×4 k-mesh, 2 steps): 4 s on 16 vCPUs (AMD EPYC).", "r²SCAN single point with band energies, 3 runs (2 atoms, 5×5×5 k-mesh): from 2 s (bands at 7 k-points) to 4 s (bands at 47 k-points) on 4 vCPUs (Intel Xeon), summing to 9 s.", "r²SCAN0 single point with band energies (2 atoms, 5×5×5 k-mesh, bands at 1 k-point): 5 s on 16 vCPUs (AMD EPYC).", "Together these used 3.7 vCPU-minutes."]}}